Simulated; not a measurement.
{"formula": "La2CuInSe5", "space_group": "Pnma", "property": "orbital make-up of the electronic states", "method": {"name": "r²SCAN, with Löwdin's projections of the states", "program": "our DFT code", "known_error": "In our tests on 61 crystals, our DFT code and VASP agreed within 0.05 eV on a centre and 1 point on a share nine times in ten, but another choice of orbitals often changes a share by 10 to 60% of itself, and typically moves a centre by 0.1 eV, or by 0.3 for an early metal's d and 0.7 for a metal's p."}, "notes": ["Our DFT code projects the states on free atoms' orbitals, made orthogonal by Löwdin's method, and our own script averages over energy, so counts and shares are approximate.", "A shell's centre is the mean energy of the middle 80% of its filled states, over all its element's atoms, and its marks are the means around their 10% and 90% points. Its count includes its share of the bonds, so a formally empty shell has one too.", "Energies are from the valence-band top, and states are counted down to −12 eV, or −17 for La 5d, In 5s, In 5p and Se 4p. A shell may have gaps between its marks, so its centre is a mean and needn't be a level. Weight in a distant band can pull a mark far out, and the centre too.", "The shares of the highest filled and the lowest empty state are means over any states that are degenerate with them. Those within 0.3 eV can differ, since a flatter band nearby can outweigh that state.", "The rest of the states lies in shells that aren't named, such as most elements' outer s, or in no orbital, as between the atoms. Most metals' empty p shells aren't projected on, so their neighbours' counts and shares take in part of that weight.", "The d shell of La is wide enough to take in part of the neighbours' states, so its weight in the filled states can be too high.", "The f shell of La is empty in the free atom, so its count is mixed in from other states, and its weight in the filled states depends much on the projection.", "r²SCAN puts the empty f levels of La too low, so their share of the lowest empty states can be too high.", "These states are calculated without spin–orbit coupling, which would split In 5p and Se 4p.", "The remaining notes are on the crystal's structure and ground state.", "r²SCAN puts Cu's and Ag's filled d levels too high, so such a compound's gap is typically 0.6 to 1.1 eV too narrow, and can close."], "structure": {"cell": {"a": 12.188, "b": 4.121, "c": 17.594}, "sites": [["La", "4c", 0.0204, 0.25, 0.178], ["La", "4c", 0.3629, 0.25, 0.0933], ["Cu", "4c", 0.4244, 0.25, 0.498], ["In", "4c", 0.3083, 0.25, 0.8616], ["Se", "4c", 0.0148, 0.25, 0.6944], ["Se", "4c", 0.1022, 0.25, 0.9249], ["Se", "4c", 0.1098, 0.25, 0.4625], ["Se", "4c", 0.2585, 0.25, 0.2723], ["Se", "4c", 0.319, 0.25, 0.6133]], "relaxed_in": "r²SCAN", "starting_structure": "a measured one from the Crystallography Open Database"}, "values": {"filled_shells": {"La 5d": {"electrons_per_atom": 1.8, "centre_eV": null, "lower_mark_eV": null, "upper_mark_eV": -1.2}, "La 4f": {"electrons_per_atom": 0.2, "centre_eV": -1.8, "lower_mark_eV": -3.5, "upper_mark_eV": -0.6}, "Cu 3d": {"electrons_per_atom": 9.7, "centre_eV": -1.99, "lower_mark_eV": -3.5, "upper_mark_eV": -0.8}, "In 5s": {"electrons_per_atom": 1.0, "centre_eV": -6.0, "lower_mark_eV": -11.6, "upper_mark_eV": -2.9}, "In 5p": {"electrons_per_atom": 1.6, "centre_eV": null, "lower_mark_eV": null, "upper_mark_eV": -1.8}, "Se 4p": {"electrons_per_atom": 4.6, "centre_eV": -2.64, "lower_mark_eV": -4.7, "upper_mark_eV": -0.9}}, "shares_within_0.3_eV_of_the_valence_band_top_percent": {"Se 4p": 54, "Cu 3d": 35, "La 5d": 4, "La 4f": 2, "the rest": 3}, "shares_within_0.3_eV_of_the_conduction_band_bottom_percent": {"La 5d": 29, "In 5s": 28, "Se 4p": 22, "La 4f": 5, "In 5p": 1, "Cu 3d": 1, "the rest": 13}, "shares_of_the_highest_filled_state_percent": {"Se 4p": 52, "Cu 3d": 40, "La 5d": 5, "La 4f": 2, "the rest": 1}, "shares_of_the_lowest_empty_state_percent": {"In 5s": 34, "Se 4p": 26, "La 5d": 16, "La 4f": 4, "Cu 3d": 2, "the rest": 18}}, "ground_state": {"method": "r²SCAN", "program": "our DFT code", "energy_above_hull_meV_per_atom": 0, "magnetic_order": "none"}, "notes_on_the_results": {"notes": ["Part of La 5d lies far down, among the s bands, which pull its lower mark down to −11.1 eV, and can pull its centre too, which comes out at −3.44 eV, so neither is given as a value.", "Part of In 5p lies far down, among the s bands, which pull its lower mark down to −12.9 eV, and can pull its centre too, which comes out at −5.80 eV, so neither is given as a value."]}, "run_times": {"this_property": ["Our DFT code, r²SCAN single point with density of states (36 atoms, 63 k-points, 280-point k-mesh for the density of states): 4.4 min on 16 vCPUs (AMD EPYC)."]}}